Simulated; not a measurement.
{"formula": "Ni3Sn2Se2", "space_group": "R-3m", "property": "Mössbauer parameters", "of": {"nucleus": "119Sn"}, "method": {"name": "r²SCAN", "program": "dft", "known_error": "In our tests its isomer shifts missed 27 measured ones by 0.12 mm/s on average, and its splittings were typically a quarter off, and too large for tin(II)."}, "notes": ["The parameters are for atoms at rest. Velocities are for the γ ray of 23.87 keV. The splitting has the sign of eQVzz, for the excited level's tabulated quadrupole moment Q of −132 mb (Stone, IAEA, INDC(NDS)-0833, 2021). A site's number counts its element's sites in the structure's order.", "The isomer shift is against CaSnO₃ or SnO₂, from the density at the nucleus by a straight line that is fitted to the measured shifts of 27 sites. How well it ranks similar crystals hasn't been tested.", "Spin–orbit coupling is left out, which can move the gradients at and beside Sn. In our tests it moved some heavy elements' by next to nothing, and Bi's in Bi₂Se₃ by over half."], "structure": {"cell": {"a": 5.536, "c": 13.756}, "sites": [["Ni", "9d", 0.5, 0, 0.5], ["Sn", "3a", 0, 0, 0], ["Sn", "3b", 0, 0, 0.5], ["Se", "6c", 0, 0, 0.2848]], "relaxed_in": "r²SCAN", "starting_structure": "a calculated one from the Open Quantum Materials Database"}, "values": {"sites": {"Sn1": {"isomer_shift_mm_per_s": 2.59, "quadrupole_splitting_mm_per_s": 2.0, "Vzz_1e21_V_per_m2": -24.1, "asymmetry": 0, "Vzz_axis": "along c"}, "Sn2": {"isomer_shift_mm_per_s": 2.58, "quadrupole_splitting_mm_per_s": -2.69, "Vzz_1e21_V_per_m2": 32.4, "asymmetry": 0, "Vzz_axis": "along c (towards a neighbouring Se)"}}, "mean_isomer_shift_mm_per_s": 2.59}, "ground_state": {"method": "r²SCAN", "program": "dft", "energy_above_hull_meV_per_atom": 67, "magnetic_order": "none"}, "notes_on_the_results": {"notes": ["By Löwdin's projections, Sn1's valence shell holds 1.72 s and 2.43 p electrons, of which the p orbital along the axis of Vzz holds 1.03 electrons, and the two across it 0.70 each on average; Sn2's valence shell holds 1.72 s and 2.49 p electrons, of which the p orbital along the axis of Vzz holds 0.55 electrons, and the two across it 0.97 each on average. These counts move charge from anions to cations, so they compare only between sites with like neighbours, and to about 0.03 electron. In our tests such counts followed large changes of a gradient, but not always those of about 10%. In a few test crystals an s electron was worth about +3.6 mm/s of shift, and a p electron −0.4."]}, "run_times": {"this_property": ["r²SCAN single point with electric field gradients (7 atoms, 15×15×15 k-mesh): 15 s on 16 vCPUs (AMD EPYC).", "r²SCAN single point with electric field gradients (7 atoms, 12×12×12 k-mesh): 31 s on 4 vCPUs (AMD EPYC).", "r²SCAN single point (7 atoms, 9×9×9 k-mesh): 21 s on 4 vCPUs (AMD EPYC).", "Together these used 7.5 vCPU-minutes."]}}